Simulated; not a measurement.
{"formula": "Cm5PS4", "space_group": "R-3m", "property": "relaxed structure and formation energy", "method": {"name": "r²SCAN", "program": "dft", "known_error": "On compounds of Pa to Cm in our tests, with or without rVV10, it missed over 50 measured formation enthalpies by 0.07 to 0.08 eV per atom and 147 volumes by 2.2% on average."}, "notes": ["DFT took every step of the relaxation. No distortion of lower symmetry was looked for, except any that an order of spins or orbitals brings, so the crystal may be unstable against one.", "The values with spin–orbit coupling rest on a further run, with no atom moved and the spins started along c. All the others leave it out. With Pa to Cm we haven't tested the coupling's effect on the formation energy against measurement, and it can differ much between functionals and between programs.", "The hull is built from a list of measured and predicted phases of these elements, in the same method. Most of those were relaxed by a learned potential and then loosely by DFT, which in a few left the potential's cell as it was.", "In our tests the cohesive energies of Th to Cm missed by up to 1 eV per atom.", "The density takes Cm's mass number as 247.", "The states at the Fermi level are averaged over about 0.1 eV.", "A label such as Cm1 counts that element's sites, in the structure's order.", "Nearly all the compounds of Cm from which the hull is built are copies of like elements' compounds, so a missing competing phase is likelier than usual.", "Curium has no stable isotope, so this crystal is radioactive.", "r²SCAN can choose the wrong magnetic order in a metal."], "caution": "Some of these results are doubtful; see the notes after them.", "values": {"formation_energy_eV_per_atom": -2.073, "energy_above_hull_meV_per_atom": 11, "cohesive_energy_eV_per_atom": 5.48, "band_gap_eV": 0.0, "states_at_fermi_level_per_eV_per_atom": 0.44, "unenhanced_sommerfeld_coefficient_mJ_per_K2_per_mol_of_atoms": 1.03, "density_g_per_cm3": 10.2, "volume_Å3_per_atom": 22.7, "magnetic_order": "antiferromagnetic", "kind_of_order_is_decided_in_this_method": true, "net_moment_μB_per_formula_unit": 0.0, "formation_energy_with_spin_orbit_eV_per_atom": -2.048, "band_gap_with_spin_orbit_eV": 0.0, "states_at_fermi_level_with_spin_orbit_per_eV_per_atom": 0.46, "dimensions_of_bonding": 3, "is_polar": false, "nearest_neighbours_Å": {"Cm–S": 2.81, "Cm–P": 2.82}, "neighbours": {"Cm1": "6 S at 2.82 Å [CmS₆ octahedron]", "Cm2": "3 P at 2.82 Å and 3 S at 2.88 Å [CmP₃S₃ octahedron]", "Cm3": "6 S (3 at 2.81 and 3 at 2.83 Å) [CmS₆ octahedron]", "P": "6 Cm at 2.82 Å", "S1": "6 Cm (3 at 2.83 and 3 at 2.88 Å)", "S2": "6 Cm (3 at 2.81 and 3 at 2.82 Å)"}, "shortest_distances_of_other_pairs_Å": {"Cm–Cm": 3.96}, "lowest_mixture_of_other_formulas": [{"formula": "Cm6PS5", "space_group": "C2/m", "share_of_atoms": 0.8, "formation_energy_eV_per_atom": -2.096, "structure_is_by_analogy": true}, {"formula": "Cm3PS2", "space_group": "Immm", "share_of_atoms": 0.2, "formation_energy_eV_per_atom": -2.037, "structure_is_by_analogy": true}], "energy_above_that_mixture_meV_per_atom": 11}, "structure": {"cell": {"a": 4.011, "c": 48.877}, "sites": [["Cm", "3a", 0, 0, 0], ["Cm", "6c", 0, 0, 0.1995], ["Cm", "6c", 0, 0, 0.399], ["P", "3b", 0, 0, 0.5], ["S", "6c", 0, 0, 0.0988], ["S", "6c", 0, 0, 0.3004]], "relaxed_in": "r²SCAN", "before_relaxation": {"source": "a guess, made by putting other elements into another crystal's structure, with its cell estimated from like compounds, by learned potentials and a fit to DFT's volumes", "space_group": "R-3m", "cell": {"a": 4.008, "c": 49.03}, "sites": [["Cm", "3a", 0, 0, 0], ["Cm", "6c", 0, 0, 0.1995], ["Cm", "6c", 0, 0, 0.3998], ["P", "3b", 0, 0, 0.5], ["S", "6c", 0, 0, 0.0997], ["S", "6c", 0, 0, 0.3]]}}, "notes_on_the_results": {"notes": ["Through their 6 S, Cm1 and Cm3 each share edges with 12 Cm, and corners with 6 Cm (Cm–S–Cm 179 to 180°). Through its 3 P and 3 S, Cm2 shares edges with 12 Cm, and corners with 6 Cm (Cm–P/S–Cm 179 to 180°).", "The formation energy is relative to antiferromagnetic distorted double hcp Cm, black P (measured enthalpies usually start from red P or else from white P, which lies higher) and orthorhombic S₈.", "Another structure of this formula, one built by analogy with a form of Sm₅PS₄, in space group I4/mmm, lies 1 meV per atom above the crystal, which counts as a tie, and has nearly the same volume.", "The relaxed crystal is itself among the listed phases, one built by analogy with a form of U₅PS₄.", "In its magnetic order, a distortion strains the crystal by up to 0.6%, which is averaged out in the structure that is given."]}, "run_times": {"relaxation_and_ground_state": ["r²SCAN single point, 11 runs (10 atoms, spin-polarised): from 43 s (49 k-points) to 2.2 min (200 k-points, light settings) on 4 vCPUs (Intel Xeon), summing to 17 min.", "r²SCAN single point, 16 runs (spin-polarised): from 24 s to 3.4 min (both of those: 20 atoms, 100 k-points, light settings) on 16 vCPUs, summing to 18 min.", "r²SCAN relaxation, 3 runs (spin-polarised): from 99 s (10 atoms, 196 k-points, 6 steps) to 4.1 min (20 atoms, 100 k-points, 6 steps) on 16 vCPUs (Intel Xeon), summing to 8.4 min.", "r²SCAN single point with band energies (20 atoms, 256 k-points, bands at 179 k-points, spin-polarised): 4.1 min on 16 vCPUs (Intel Xeon).", "r²SCAN single point with density of states (20 atoms, 60 k-points, 480-point k-mesh for the density of states, spin-polarised): 61 s on 16 vCPUs (Intel Xeon).", "r²SCAN+SOC single point with density of states (20 atoms, 60 k-points, 480-point k-mesh for the density of states): 29 min on 16 vCPUs (Intel Xeon).", "Together these used 17 vCPU-hours."]}}